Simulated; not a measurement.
{"step": "As–H + H on an anion → bare As + H₂, in a cell of charge +1", "site": "a dangling bond on As, backed by two Ga", "place": "0.7 Å into the GaAs from interface 1, the upper As-terminated (001) face of GaAs under Al₂O₃", "stack": "Al₂O₃ on As-terminated GaAs(001)", "series": ["H that takes the H off one passivated site (at H106, a dangling bond on As, backed by two Ga) in a stack of Al₂O₃ on As-terminated GaAs(001), by that H", "the step X–H + H on an anion → bare X + H₂, in a cell of charge +1 (X is the site's own atom), at the dangling bonds in a stack of Al₂O₃ on As-terminated GaAs(001)"], "model": "The clean cell has 242 atoms and is 11.3 × 11.3 Å in the plane. It repeats 19 Å of GaAs and 12 Å of amorphous Al₂O₃, with no vacuum. The cell is a periodic stack of 19 Å of GaAs(001), at its own r²SCAN lattice in the plane, and 12 Å of amorphous Al₂O₃, of about 3.1 g/cm³. The channel's two faces have 12 As–Al and 4 As–H bonds, and 4 As–As between their own atoms. The film has just enough oxygen to close every shell. The learned potentials NEP89 and PET-MAD melted the film and cooled it over about 110 ps, with restraints that kept the faces' chosen bonds, the layers and a small dipole, and kept it from crystallising. It was chosen from several such quenches for a clean gap and a weak field in the channel, in r²SCAN. r²SCAN made and undid 24 defects in it, to let it settle, and relaxed its atoms and its period. A real interface has many local structures, and this is only one model. Its faces' As was allowed to bond to the film's metal but not to O, which sets a large dipole. Eight As atoms there are threefold. In HSE06 the film's bands, and probably its defects' levels with them, lie 1.0 eV lower against the channel than on a cation-terminated (001) face, and the barrier for electrons is 0.4 eV in place of 1.4. Measured barriers are nearer the latter.", "method": "Plane-wave PAW DFT in our DFT code, with waves that fade out about a cutoff of 510 eV and end at 561, the one k-point (¼, ¼, ¼) and 0.01 eV of Gaussian smearing. A model of springs sketched routes for this step, with its possible partners and the sides from which they meet. PET-MAD and another learned potential followed those, and proposed 4 routes. The meta-GGA r²SCAN took a single point at each one's top, and relaxed the ends of each, with all atoms free in a fixed lattice. It ran a climbing-image nudged elastic band of five inner images on 1 of them. The screened hybrid HSE06 then relaxed that route's ends and band again. The values in the double range-separated hybrid HISS are single points on HSE06's structures. A charge's periodic images are removed by this study's own solution of Komsa and Pasquarello's model for layered dielectrics. A band edge is the bulk's in the same functional, lined up by the potential in its layer. Every functional's start, top and end were solved with a search for lower electronic states. This is one step at one site of one model, and another mechanism can be lower. The energies have no vibrations, tunnelling or temperature.", "known_errors": "Against 10 measured activation energies of H₂'s reaction with dangling bonds and of the H's loss, with zero-point terms, HSE06 was 0.35 eV off on average (16% of their size). That missed our marks, but beat predicting no change between like cases. The others' mean misses were: HISS 0.36 eV (17%), r²SCAN 0.39 eV (18%). At the Si and Ge of a channel, its barriers counted from H₂ in the gas were on average 0.33 eV too low (21%), and its energies to free an H atom 0.48 eV too high (18%). Some of the measured barriers count from H₂ dissolved in the oxide, which could move that first error by 0.1 eV (6%) either way. Those are all in Si, SiGe, SiC or SiO₂, and no other material's, passivant's or step's energy was checked. This stack's HSE06 barrier for holes from GaAs into amorphous Al₂O₃, as a mean over its interfaces, is 1.01 eV (36%) over the median of 3 laboratories' measurements, which span 0.7 eV. This stack's HSE06 barrier for electrons from the valence edge of GaAs into amorphous Al₂O₃, as a mean over its interfaces, is 1.87 eV (54%) under the median of 2 laboratories' measurements. In 162 cases drawn at random, a wider search from another seed found a top over 0.1 eV lower in r²SCAN for 11, by up to 1.05 eV (65% of its barrier). In 124 cases, VASP's r²SCAN barrier on the same structures differed by 0.01 eV on average (0.9%). A site alone was relaxed once from the clean stack's structure, with no search for lower forms. ", "notes": ["In HSE06 and r²SCAN the step between the relaxed ends differs from its name, as As101–As104 also forms."], "conventions": "The reaction energy is the end's less the start's. Each is this route's own local minimum, with the reactants or the products side by side, and their lowest form can lie well under it. Atoms keep their numbers in the clean stack, but for added ones and the site's own H, which follow those, and z runs across the layers. Each near atom is given in one periodic image, so a bond may cross the cell's edge. An IAO charge is an atom's charge in our DFT code's intrinsic atomic orbitals. This thin cell's gap is wider than the bulk's, so it can hold a carrier on atoms that it would leave in a thick layer.", "bonds_in_HSE06": {"broken": ["As101–H243", "O188–H244"], "formed": ["As101–As104", "Al144–O188", "H243–H244"]}, "barrier_eV": {"HSE06": 0.21, "HISS": 0.33, "r²SCAN": 0.14}, "reverse_barrier_eV": {"HSE06": 2.08, "HISS": 2.25, "r²SCAN": 2.12}, "reaction_energy_eV": {"HSE06": -1.87, "HISS": -1.92, "r²SCAN": -1.99}, "eV over the neutral dangling bond alone, H₂ in the gas and a hole at the valence edge of GaAs": {"start": {"HSE06": 0.95, "HISS": 0.8, "r²SCAN": 1.33}, "top": {"HSE06": 1.16, "HISS": 1.13, "r²SCAN": 1.47}, "end": {"HSE06": -0.92, "HISS": -1.12, "r²SCAN": -0.66}}, "agreement_of_the_functionals": {"spread_of_the_barrier": "0.19 eV, or 90% of HSE06's barrier", "all_give_the_reaction_energy_one_sign": true}, "paths": {"HSE06": {"distance_along_it_angstrom": [0.0, 0.78, 1.92, 3.01, 3.37, 4.36, 5.18], "uncorrected_energy_eV": [0.0, 0.22, -1.59, -1.86, -1.85, -1.85, -1.86], "lengths_angstrom": {"As101–As104": [3.27, 2.87, 2.49, 2.5, 2.5, 2.51, 2.51], "As101–H243": [1.58, 1.79, 2.58, 3.17, 3.21, 2.67, 2.56], "Al144–O188": [2.77, 2.6, 2.05, 1.95, 1.95, 1.95, 1.96], "O188–H244": [0.99, 1.15, 2.1, 2.78, 2.86, 3.19, 3.17], "H243–H244": [1.81, 1.12, 0.75, 0.75, 0.75, 0.75, 0.75]}}, "r²SCAN": {"distance_along_it_angstrom": [0.0, 0.78, 2.06, 3.17, 4.13, 5.13, 5.74], "uncorrected_energy_eV": [0.0, 0.14, -1.79, -1.98, -1.96, -1.97, -1.98], "lengths_angstrom": {"As101–As104": [3.32, 2.93, 2.51, 2.52, 2.52, 2.52, 2.52], "As101–H243": [1.57, 1.76, 2.72, 3.15, 2.94, 2.57, 2.54], "Al144–O188": [2.74, 2.59, 1.99, 1.95, 1.95, 1.95, 1.95], "O188–H244": [1.0, 1.14, 2.16, 2.93, 3.0, 3.1, 3.14], "H243–H244": [1.83, 1.15, 0.74, 0.75, 0.75, 0.75, 0.75]}}}, "hydrogen's_vibrations_in_r²SCAN": {"moving_atoms_with_all_others_held": ["H243", "H244"], "harmonic_modes_per_cm": {"start": [530, 600, 709, 1027, 1832, 2959], "top": ["718i", 593, 1071, 1176, 1381, 1419], "end": [89, 176, 306, 338, 492, 4212]}, "zero_point_energy_to_add_eV": {"barrier": {"H": -0.125, "D": -0.088}, "reverse_barrier": {"H": 0.002, "D": 0.001}, "reaction_energy": {"H": -0.127, "D": -0.09}}}, "rates": {"about": "Estimates as (kT/h) exp(−barrier/kT), with any zero-point term above, and with no entropy or tunnelling. They are for atoms that already lie as at that end, so the supply of a reactant isn't in them. A barrier under 0.15 eV has none, nor has a path with no top between its ends, or an end that is held or that lies over a dip. The isotope ratio is from the harmonic partition functions of the modes above. An error of 0.1 eV is a factor of 18 at 125 °C, and of 6 at 400 °C.", "forward at 125 °C": {"log10_per_second": {"HISS": 10.3}, "rate_over_that_with_D_for_every_moving_H": 3.4}, "forward at 400 °C": {"log10_per_second": {"HISS": 11.6}, "rate_over_that_with_D_for_every_moving_H": 2.3}, "reverse at 125 °C": {"log10_per_second": {"HSE06": -13.4, "HISS": -15.6, "r²SCAN": -13.9}, "spread_in_decades": 2.2, "rate_over_that_with_D_for_every_moving_H": 2.4}, "reverse at 400 °C": {"log10_per_second": {"HSE06": -2.4, "HISS": -3.7, "r²SCAN": -2.7}, "spread_in_decades": 1.3, "rate_over_that_with_D_for_every_moving_H": 2.2}}, "electrons_in_HSE06": {"gap of GaAs, eV": 1.25, "start": {"iao_charges": {"H243": -0.08, "H244": 0.38, "As101": -0.1, "O188": -0.76}}, "top": {"iao_charges": {"H243": -0.17, "H244": 0.28, "As101": -0.02, "O188": -0.8}}, "end": {"iao_charges": {"H243": 0.01, "H244": 0.01, "As101": -0.12, "O188": -0.87}}}, "ends_in_HSE06": {"start": [{"atom": "H243", "bonds_angstrom": {"As101": 1.576}}, {"atom": "H244", "bonds_angstrom": {"O188": 0.991}}, {"atom": "As101", "bonds_angstrom": {"H243": 1.576, "Ga93": 2.541, "Ga94": 2.656, "Al144": 2.771}, "bond_angles_degrees": [91.9, 94.0, 98.5, 102.4, 127.5, 127.7]}, {"atom": "O188", "bonds_angstrom": {"H244": 0.991, "Al134": 1.815, "Al242": 1.863}, "bond_angles_degrees": [104.3, 108.1, 130.1]}], "end": [{"atom": "H243", "bonds_angstrom": {"H244": 0.752}}, {"atom": "H244", "bonds_angstrom": {"H243": 0.752}}, {"atom": "As101", "bonds_angstrom": {"As104": 2.506, "Ga93": 2.531, "Ga94": 2.566}, "bond_angles_degrees": [98.4, 99.9, 106.2]}, {"atom": "O188", "bonds_angstrom": {"Al134": 1.814, "Al242": 1.848, "Al144": 1.955}, "bond_angles_degrees": [113.9, 121.6, 123.8]}]}, "near_atoms_in_HSE06_angstrom": {"start": {"H244": [-0.07, -0.29, 0.14], "H243": [0.6, 1.01, -0.92], "O188": [-0.52, -0.54, 0.98], "As101": [1.69, -0.09, -1.21], "Al134": [-1.15, 0.97, 1.76], "Al242": [-1.39, -2.14, 0.58], "Al144": [2.2, -0.85, 1.4], "O112": [0.0, 2.31, 1.61], "Ga93": [0.19, -1.26, -2.9], "As100": [-1.83, -2.17, -1.74], "O183": [-2.83, 1.09, 1.45], "O237": [2.91, 0.71, 1.74], "Al234": [1.78, 2.11, 2.0], "O189": [-0.44, -3.55, 1.18], "O201": [-1.06, 0.73, 3.5], "O155": [-2.94, -2.0, 1.38], "O170": [1.8, -1.35, 3.18], "As98": [-1.77, 3.36, -1.38], "O186": [3.15, -2.25, 1.3], "Ga90": [-2.66, 1.51, -2.83], "Al127": [-4.02, -0.38, 1.62], "Ga94": [3.15, 1.51, -2.76], "As82": [-1.18, 0.19, -4.3], "O228": [-1.27, -2.03, 4.04], "Al114": [-2.05, -0.57, 4.2], "As104": [4.14, -2.2, -1.69], "Ga95": [0.02, 4.33, -2.79]}, "top, those over 0.1 Å from the start": {"H244": [0.0, 0.0, 0.0], "H243": [0.44, 0.62, -0.83], "O188": [-0.39, -0.48, 0.97], "As101": [1.85, -0.4, -1.23], "Al242": [-1.3, -2.05, 0.6]}, "end, those over 0.1 Å from the start": {"H244": [-0.12, 1.69, -0.89], "H243": [0.08, 1.01, -1.15], "O188": [-0.12, -0.66, 1.25], "As101": [2.13, -0.5, -1.37], "Al134": [-1.01, 0.83, 1.78], "Al242": [-1.22, -2.03, 0.69], "Al144": [1.81, -0.86, 1.53], "As100": [-1.76, -2.08, -1.67], "O183": [-2.72, 1.01, 1.46], "O237": [2.78, 0.63, 1.75], "O170": [1.75, -1.4, 3.33], "As98": [-1.85, 3.43, -1.38], "O186": [2.94, -2.18, 1.35], "As104": [4.0, -2.14, -1.68]}}, "run_times": ["r²SCAN relaxation in our DFT code (242 atoms): 146 s on 16 vCPUs (AMD EPYC).", "r²SCAN single point with a search for lower states in our DFT code, 5 runs (241 to 243 atoms): 100 to 787 s each on 32 vCPUs (AMD EPYC, Intel Xeon).", "sketches of the reaction's routes from a model of springs: 4 s on 2 vCPUs (AMD EPYC).", "searches for saddles and their ends with a learned potential, and not DFT (243 atoms): 19 s on one shared H100.", "r²SCAN single point in our DFT code, 4 runs (243 atoms): 86 to 597 s each on 16 vCPUs (Intel Xeon, Intel Xeon 6975P-C).", "r²SCAN relaxation of a reaction's end in our DFT code, 9 runs (241 to 243 atoms): 184 to 1,209 s each on 16 vCPUs (AMD EPYC, AMD EPYC 9755, AMD EPYC 9R45, Intel Xeon, Intel Xeon 6975P-C).", "search of the reaction's routes with the learned potential PET-MAD (243 atoms): 738 s on 16 vCPUs (AMD EPYC).", "r²SCAN elastic band in our DFT code (243 atoms): 868 s on 32 vCPUs (Intel Xeon).", "HSE06 relaxation in our DFT code (242 atoms): 32 s on one H200.", "HSE06 single point with a search for lower states in our DFT code (242 atoms): 48 s on one H200.", "HSE06 relaxation of a reaction's end in our DFT code, 2 runs (243 atoms): 530 to 698 s each on 32 vCPUs (AMD EPYC 9755, Intel Xeon).", "HSE06 elastic band in our DFT code (243 atoms): 5,891 s on 60 vCPUs (Intel Xeon).", "HSE06 single point with a search for lower states in our DFT code, 4 runs (241 to 243 atoms): 46 to 61 s each on one H100.", "HSE06 relaxation of a reaction's end in our DFT code (241 atoms): 31 s on one H200.", "HISS single point with a search for lower states in our DFT code, 4 runs (241 to 243 atoms): 62 to 64 s each on one H100.", "HISS single point with a search for lower states in our DFT code (242 atoms): 74 s on one H200.", "r²SCAN displacements of hydrogen in our DFT code, 3 runs (243 atoms): 688 to 1,033 s each on 16 vCPUs (AMD EPYC 9755, Intel Xeon)."]}